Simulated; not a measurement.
{"formula": "CsMgGaF6", "space_group": "Imma", "property": "band gap", "method": {"name": "HSE06, without phonons or spin–orbit coupling, but for the values that name the coupling", "program": "dft"}, "notes": ["HSE06's band edges were sought on its k-mesh, at points where the ground state's bands lie at or near their edges, and where its own levels pointed to a narrower gap. So a place that symmetry doesn't fix is usually taken from those bands, and is only rough.", "Coordinates of k are in the reciprocal axes of the conventional cell."], "structure": {"cell": {"a": 7.225, "b": 7.267, "c": 10.231}, "sites": [["Cs", "4e", 0, 0.25, 0.6179], ["Mg", "4c", 0.25, 0.25, 0.25], ["Ga", "4a", 0, 0, 0], ["F", "4e", 0, 0.25, 0.32], ["F", "4e", 0, 0.25, 0.9362], ["F", "16j", 0.1853, 0.0528, 0.1219]], "relaxed_in": "r²SCAN", "starting_structure": "a calculated one from the Materials Project"}, "values": {"band_gap_eV": 8.18, "gap_type": "indirect", "valence_top_at": "near k = (0.58, 0, 0)", "conduction_bottom_at": "Γ", "least_direct_gap_eV": 8.3, "least_direct_gap_at": "Γ", "band_gap_with_spin_orbit_eV": 8.18}, "ground_state": {"method": "r²SCAN", "program": "dft", "energy_above_hull_meV_per_atom": 0, "band_gap_eV": 6.79, "magnetic_order": "none"}, "notes_on_the_results": {"notes": ["Spin–orbit coupling doesn't change the gap in r²SCAN on this structure, and so is taken not to change HSE06's."], "on_the_method": {"known_error": "In our tests on 19 halides to which it gave over 6 eV, HSE06 was 2 eV narrower than the measured gap on average."}}, "run_times": {"this_property": ["HSE06 single point with band energies (18 atoms, 3×3×3 k-mesh, bands at 6 k-points): 29 s on 16 vCPUs (Intel Xeon).", "r²SCAN+SOC single point with band energies (18 atoms, 48 k-points, with a search for the band edges over many further k-points): 21 s on 16 vCPUs (Intel Xeon).", "Together these used 13 vCPU-minutes.", "Of these, the runs added for a study of the band edges with spin–orbit coupling (methods run: r²SCAN+SOC) used 5.6 vCPU-minutes.", "A calculation may also rest on runs that weren't added for it."]}}